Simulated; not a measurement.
{"material": "amorphous La₂Si₂O₇", "defect": "V in place of La", "method": "These results are calculated by density functional theory, in the hybrid HSE06 unless a key names another functional. The film is modelled by 6 periodic cells, with no surface, which were chosen from 8 for a low energy, a wide gap and few dangling bonds. First the learned potential PET-MAD-S 1.6 quenched them from the melt at about 70 K/ps, with springs to keep hot anions from pairing. r²SCAN then aged each by keeping whichever of over 100 local disturbances lowered it, and r²SCAN+rVV10 relaxed it to zero stress. Plain r²SCAN then relaxed its atoms once more. Each site is a random La atom of a cell. The film only relaxes about the defect, and isn't melted or annealed with it, so an impurity that was there during growth may be bonded otherwise. Our plane-wave PAW DFT code relaxed each charge at fixed volume and spin, first in r²SCAN (500 eV) from distorted starts and from the neighbouring charges' structures, and then in HSE06 (450 eV) from the best of those, at Γ. Spin–orbit coupling and zero-point motion are left out. Charged cells have Kumagai and Oba's correction, and vertical levels that of Gake et al., both in our own code, with the film's dielectric constants from perturbation theory in r²SCAN, at Γ in one to three of its cells.", "known_error": "In our tests, mostly on vacancies, H and main-group guests in oxides and nitrides, a site's thermodynamic level in HSE06 moved by 0.05 eV in VASP at the same structures (root mean square), by 0.2 in a cell four times as large, and by 0.2 with 60% more starts, which moved a mean of six sites by 0.1. Most hardly moved, and a few by 1 eV or more. Those starts moved HSE06's vertical levels by 0.4 eV, and formation energies in both HSE06 and r²SCAN by 0.2, apart from two sites in Si₃N₄. Where we compared them, HSE06's gaps of such cells lay from about 1.5 eV under measured ones (SiO₂ and AlN) to about 1 over (Nb₂O₅), so whether a level near an edge is in a real film's gap isn't settled.", "check_against_measurements": "In HSE06, eleven vertical levels in amorphous oxides were 0.9 eV from measured absorption, photoemission and detrapping energies (root mean square), which misses our bar of 0.6, though an absorption also has the attraction that these leave out. The error in a change was 1.2 eV, against 2.1 for predicting none. HSE06's thermodynamic levels in two silicate glasses failed against redox potentials in melts: under 80% of pairs were in order, and changes were worse than predicting none. A melt compensates each charge and these cells don't, and the errors follow the defect's charge, by about 1 eV for each unit.", "definitions": "A level is the Fermi level at which two relaxed charges are equal in energy, whatever barrier lies between them. A vertical level keeps the atoms of its first charge, and has no attraction between electron and hole. Each method's edges are its own highest filled and lowest empty levels of the same cell with nothing added. They can be tail states, and they and the film's own traps can lie on the miscoordinated atoms that a fast quench leaves. U is the level at which a charge gains an electron less that at which it loses one. It is given only at sites where every carrier is on or beside the defect, and the spin on the V changes in both steps with no bond between anions made or broken, so its mean needn't be the difference of the mean levels. A carrier counts as spread if under about half of it lies in a sphere of 15 atoms' volume. So small a cell can't hold a shallow, hydrogen-like state. A state with no unpaired electron is spin-restricted. Each method has its own state of each charge, which is the lowest that it found, except that one with a spread carrier has to be 0.7 eV lower to count, and one with a carrier trapped elsewhere 0.5 eV. Charges that weren't tried can be lower, as the film itself can trap further carriers. A bond is any contact within 0.45 Å of the covalent radii's sum that no third atom bridges at over 80°. Formation energies have the Fermi level at the method's own valence edge, and exchange atoms with bcc V and double hcp La. They leave out what the glass itself gained, where undoing the defect shows a gain. If the V held all the change, its formal valence would be the charge plus 3. An atom's spin or share is that in its Voronoi cell.", "charges_tried": ["+2", "+1", "0", "−1"], "site": "2 of 6", "place_angstrom": [5.8, 3.87, 4.61], "bonds_of_the_La_that_was_there_in_r2scan": "O at 2.36, O at 2.43, O at 2.52, O at 2.53, O at 2.59, O at 2.61 Å", "the_host_cells_atoms_by_number_of_bonds_in_r2scan": {"La": {"6": 3, "7": 6, "8": 11}, "O": {"2": 3, "3": 46, "4": 21}, "Si": {"4": 20}}, "structure_before_relaxing_made_from_the_r2scan_host": {"lattice_angstrom": [[11.827, -0.189, -0.436], [-0.199, 11.083, 0.387], [-0.418, 0.364, 11.994]], "positions_angstrom": {"La1": [1.03, 6.84, 3.81], "La2": [10.43, 5.67, 6.01], "La3": [8.43, 5.66, 9.57], "La4": [3.99, 1.27, 1.88], "La5": [2.91, 9.39, 6.31], "La6": [5.82, 4.3, 0.14], "La7": [7.05, 10.59, 5.03], "La8": [8.84, 6.11, 2.24], "La9": [1.8, 6.75, 9.69], "La10": [2.69, 10.22, 9.88], "La11": [7.77, 9.98, 1.3], "La12": [11.55, 1.12, 1.29], "La13": [2.99, 3.25, 8.86], "La14": [9.23, 2.0, 6.92], "La15": [5.1, 6.84, 8.0], "La16": [2.03, 3.06, 4.61], "La17": [10.99, 10.38, 5.57], "La18": [10.89, 8.59, 11.68], "La19": [8.29, 9.49, 8.28], "O20": [2.77, 7.09, 5.68], "O21": [8.95, 10.99, 6.29], "O22": [1.11, 5.15, 5.8], "O23": [4.07, 0.0, 7.26], "O24": [2.17, 2.31, 6.85], "O25": [2.13, 4.99, 2.81], "O26": [11.23, 2.18, 9.66], "O27": [1.05, 8.43, 1.99], "O28": [6.11, 4.75, 8.75], "O29": [0.45, 8.97, 9.79], "O30": [10.27, 4.05, 8.0], "O31": [6.45, 2.63, 1.75], "O32": [5.21, 0.39, 9.42], "O33": [1.73, 1.18, 9.04], "O34": [5.89, 10.26, 2.7], "O35": [4.79, 6.58, 1.01], "O36": [1.58, 9.41, 4.34], "O37": [9.56, 0.3, 8.83], "O38": [3.09, 4.09, 12.76], "O39": [-0.1, 6.92, 8.24], "O40": [9.83, 8.36, 1.66], "O41": [7.16, 8.4, 6.33], "O42": [2.78, 8.4, 11.36], "O43": [4.95, 7.71, 3.37], "O44": [5.21, 2.36, 7.78], "O45": [7.23, 3.42, 6.64], "O46": [10.95, 10.37, 3.06], "O47": [11.35, 2.41, 3.29], "O48": [6.78, 0.2, 7.2], "O49": [1.0, 4.36, 9.55], "O50": [6.89, 7.72, 9.32], "O51": [4.47, 0.16, -0.29], "O52": [9.88, 7.75, 9.54], "O53": [4.22, 6.35, 10.51], "O54": [8.41, 6.4, 4.69], "O55": [9.17, 1.73, 11.07], "O56": [7.08, 7.73, 1.85], "O57": [10.85, 7.92, 4.13], "O58": [8.65, 9.45, 3.68], "O59": [6.31, 5.38, 2.65], "O60": [6.08, 6.04, 5.99], "O61": [8.91, 3.49, 2.67], "O62": [4.16, 2.32, 3.9], "O63": [11.52, 1.29, 6.61], "O64": [6.67, 1.3, 11.32], "O65": [3.29, 8.36, 8.47], "O66": [7.57, 3.89, 11.29], "O67": [4.69, 9.82, 4.89], "O68": [1.9, 2.44, 2.27], "O69": [10.53, 5.81, 0.51], "O70": [3.0, 5.49, 7.84], "O71": [7.98, 9.22, 11.2], "O72": [10.54, 4.64, 10.42], "O73": [7.57, 2.56, 9.08], "O74": [4.69, 2.82, 10.55], "O75": [8.45, 6.34, 7.27], "O76": [5.42, 8.64, 11.3], "O77": [10.81, 5.09, 3.42], "O78": [3.41, 9.66, 2.52], "O79": [0.43, 6.75, 11.61], "O80": [10.78, 11.03, 11.55], "O81": [7.37, 1.86, 4.06], "O82": [1.22, 10.73, 7.26], "O83": [10.42, 8.93, 7.3], "O84": [7.2, 6.57, 11.58], "O85": [9.87, 3.5, 5.2], "O86": [1.48, 11.13, 2.13], "O87": [0.69, 4.02, 0.8], "O88": [3.65, 4.54, 5.53], "O89": [8.69, 1.0, 1.83], "Si90": [10.1, 8.98, 3.14], "Si91": [1.76, 9.68, 2.75], "Si92": [4.15, 7.63, 11.54], "Si93": [7.51, 6.82, 5.98], "Si94": [6.5, 3.36, 8.05], "Si95": [2.63, 5.58, 6.24], "Si96": [6.91, 8.04, 10.94], "Si97": [-0.56, 5.61, 12.13], "Si98": [1.21, 1.16, 7.49], "Si99": [10.27, 0.93, 10.11], "Si100": [11.28, 3.74, 9.22], "Si101": [10.29, 3.56, 3.65], "Si102": [7.83, 2.18, 2.52], "Si103": [4.75, 9.32, 3.36], "Si104": [7.74, 2.42, 10.74], "Si105": [2.14, 3.92, 1.61], "Si106": [5.8, 6.87, 2.28], "Si107": [11.1, 8.06, 8.48], "Si108": [5.38, 0.68, 7.8], "Si109": [5.1, 1.28, 10.8], "V110": [5.8, 3.87, 4.61]}}, "gap_in_hse06_ev": 5.89, "gap_in_r2scan_ev": 4.62, "levels": [{"charges": "+2/+1", "above_valence_edge_in_hse06_ev": 2.32, "below_conduction_edge_in_hse06_ev": 3.58, "above_valence_edge_in_r2scan_ev": 1.86}, {"charges": "+1/0", "above_valence_edge_in_hse06_ev": 2.79, "below_conduction_edge_in_hse06_ev": 3.1, "above_valence_edge_in_r2scan_ev": 2.29}, {"charges": "0/−1", "above_valence_edge_in_hse06_ev": 4.06, "below_conduction_edge_in_hse06_ev": 1.84, "above_valence_edge_in_r2scan_ev": 3.42}], "vertical_levels": [{"from_charge": "+2", "to_charge": "+1", "above_valence_edge_in_hse06_ev": 4.01, "below_conduction_edge_in_hse06_ev": 1.88}, {"from_charge": "+1", "to_charge": "+2", "above_valence_edge_in_hse06_ev": 0.4, "below_conduction_edge_in_hse06_ev": 5.49}, {"from_charge": "+1", "to_charge": "0", "above_valence_edge_in_hse06_ev": 5.04, "below_conduction_edge_in_hse06_ev": 0.85}, {"from_charge": "0", "to_charge": "+1", "above_valence_edge_in_hse06_ev": 1.18, "below_conduction_edge_in_hse06_ev": 4.71}, {"from_charge": "0", "to_charge": "−1", "above_valence_edge_in_hse06_ev": 6.12, "below_conduction_edge_in_hse06_ev": -0.22, "notes_on_hse06": ["Here it lies within the conduction band."]}, {"from_charge": "−1", "to_charge": "0", "above_valence_edge_in_hse06_ev": 2.11, "below_conduction_edge_in_hse06_ev": 3.78}], "u_by_charge_in_hse06_ev": {"+1": 0.48, "0": 1.27}, "states_in_hse06": [{"charge": "+2", "unpaired_electrons": 0, "lowest_of_the_charges_tried_at_fermi_levels": "below 2.32 eV", "formation_energy_in_r2scan_ev": 1.23, "correction_included_in_hse06_ev": 0.09, "bonds_of_the_added_V": "O at 1.54, O at 1.78, O at 1.78, O at 1.78 Å", "other_minima": [{"uncorrected_energy_over_this_in_hse06_ev": 0.36, "unpaired_electrons": 0}], "unpaired_electrons_tried_in_either_method": [0], "starts": {"HSE06": 2, "r²SCAN": 12}, "largest_force_ev_per_angstrom": 0.014, "relaxed_positions_of_atoms_that_moved_over_0.15_angstrom": {"La1": [0.92, 7.09, 3.67], "La4": [3.98, 1.45, 1.7], "La6": [5.84, 4.26, -0.02], "La10": [2.59, 10.24, 9.76], "La12": [11.14, 1.18, 1.15], "La13": [3.07, 3.28, 8.71], "La15": [5.15, 6.91, 8.15], "La16": [1.24, 3.15, 4.83], "O20": [2.56, 7.24, 5.56], "O22": [0.99, 5.24, 5.86], "O24": [2.37, 2.26, 6.63], "O25": [2.11, 5.46, 2.65], "O27": [0.93, 8.84, 2.07], "O31": [6.32, 2.62, 1.68], "O33": [1.77, 1.32, 8.89], "O34": [5.73, 10.39, 2.55], "O36": [1.39, 9.79, 4.47], "O37": [9.71, 0.27, 8.72], "O41": [6.93, 8.25, 6.43], "O43": [4.48, 7.97, 3.11], "O45": [7.58, 3.47, 6.81], "O46": [10.78, 10.46, 3.02], "O47": [11.14, 2.55, 3.03], "O51": [4.34, 0.3, -0.31], "O55": [9.16, 1.59, 11.0], "O56": [6.9, 7.6, 2.05], "O57": [10.74, 8.07, 4.14], "O58": [8.47, 9.49, 3.55], "O59": [5.6, 5.54, 3.13], "O60": [6.0, 5.91, 5.93], "O61": [8.68, 3.59, 2.69], "O62": [5.64, 3.42, 4.72], "O63": [11.75, 1.39, 6.2], "O68": [2.44, 2.87, 2.89], "O69": [10.7, 5.81, 0.65], "O70": [3.04, 5.55, 7.68], "O72": [10.68, 4.59, 10.55], "O77": [10.67, 5.17, 3.44], "O78": [3.19, 10.17, 2.64], "O79": [0.56, 6.69, 11.7], "O81": [7.48, 1.54, 3.88], "O85": [10.01, 3.47, 5.17], "O86": [1.26, 11.61, 2.31], "O87": [0.82, 3.94, 1.0], "O88": [3.47, 4.78, 5.25], "O89": [8.64, 1.16, 1.54], "Si90": [9.97, 9.06, 3.1], "Si91": [1.53, 10.13, 2.88], "Si95": [2.49, 5.77, 6.17], "Si97": [-0.41, 5.55, 12.27], "Si98": [1.35, 1.17, 7.32], "Si101": [10.09, 3.65, 3.57], "Si103": [4.56, 9.58, 3.27], "Si105": [2.29, 4.11, 1.81], "Si106": [5.47, 6.96, 2.33], "V110": [5.17, 4.89, 4.73]}}, {"charge": "+1", "unpaired_electrons": 1, "carriers": "on or beside the defect", "lowest_of_the_charges_tried_at_fermi_levels": "above 2.32 eV and below 2.79 eV", "formation_energy_in_r2scan_ev": 3.09, "correction_included_in_hse06_ev": -0.07, "bonds_of_the_added_V": "O at 1.60, O at 1.87, O at 1.90, O at 1.95 Å", "atoms_with_most_spin": [{"atom": "V110", "spin": 1.0}], "other_minima": [{"uncorrected_energy_over_this_in_hse06_ev": 0.07, "unpaired_electrons": 1}], "unpaired_electrons_tried_in_either_method": [1], "starts": {"HSE06": 2, "r²SCAN": 17}, "largest_force_ev_per_angstrom": 0.031, "relaxed_positions_of_atoms_that_moved_over_0.15_angstrom": {"La1": [0.95, 7.09, 3.72], "La4": [4.22, 1.58, 2.05], "La10": [2.54, 10.21, 9.73], "La12": [11.22, 1.17, 1.18], "La13": [3.08, 3.27, 8.72], "La16": [1.33, 3.22, 4.85], "O20": [2.63, 7.24, 5.59], "O22": [0.99, 5.31, 5.88], "O24": [2.38, 2.23, 6.65], "O25": [2.06, 5.41, 2.68], "O27": [0.99, 8.79, 2.05], "O32": [4.95, 0.44, 9.55], "O33": [1.75, 1.31, 8.9], "O36": [1.43, 9.7, 4.45], "O37": [9.71, 0.28, 8.73], "O38": [3.2, 4.15, 12.92], "O41": [6.92, 8.2, 6.43], "O43": [4.57, 7.95, 3.17], "O45": [7.45, 3.33, 6.66], "O46": [10.77, 10.46, 3.09], "O47": [11.2, 2.57, 3.06], "O48": [6.75, 0.02, 7.44], "O51": [4.49, 0.51, 0.0], "O56": [6.92, 7.65, 1.99], "O57": [10.74, 8.06, 4.18], "O58": [8.47, 9.46, 3.58], "O59": [5.76, 5.52, 3.05], "O60": [5.97, 5.84, 5.9], "O61": [8.75, 3.58, 2.69], "O62": [5.11, 3.06, 4.21], "O63": [11.74, 1.39, 6.22], "O67": [4.67, 9.98, 4.86], "O68": [2.34, 2.82, 2.85], "O69": [10.69, 5.79, 0.63], "O72": [10.67, 4.59, 10.53], "O75": [8.36, 6.21, 7.25], "O77": [10.69, 5.2, 3.44], "O78": [3.25, 10.16, 2.65], "O81": [7.53, 1.52, 3.87], "O85": [10.02, 3.51, 5.18], "O86": [1.24, 11.54, 2.34], "O87": [0.84, 3.94, 0.94], "O88": [3.43, 4.72, 5.27], "O89": [8.72, 1.13, 1.55], "Si91": [1.59, 10.08, 2.86], "Si93": [7.41, 6.69, 5.97], "Si95": [2.54, 5.74, 6.17], "Si97": [-0.42, 5.55, 12.25], "Si98": [1.34, 1.17, 7.33], "Si101": [10.14, 3.67, 3.58], "Si103": [4.6, 9.56, 3.3], "Si105": [2.28, 4.08, 1.81], "Si106": [5.53, 6.95, 2.34], "Si109": [5.04, 1.41, 10.88], "V110": [5.2, 4.62, 4.59]}}, {"charge": "0", "unpaired_electrons": 2, "carriers": "on or beside the defect", "lowest_of_the_charges_tried_at_fermi_levels": "above 2.79 eV and below 4.06 eV", "formation_energy_in_r2scan_ev": 5.37, "bonds_of_the_added_V": "O at 1.93, O at 1.94, O at 1.98, O at 1.99, O at 2.31 Å", "atoms_with_most_spin": [{"atom": "V110", "spin": 1.85}], "other_minima": [{"uncorrected_energy_over_this_in_hse06_ev": 0.2, "unpaired_electrons": 2}], "unpaired_electrons_tried_in_either_method": [0, 2], "starts": {"HSE06": 2, "r²SCAN": 19}, "largest_force_ev_per_angstrom": 0.025, "relaxed_positions_of_atoms_that_moved_over_0.15_angstrom": {"La1": [1.02, 6.5, 3.42], "La2": [10.5, 5.91, 5.9], "La3": [8.8, 5.78, 9.68], "La4": [4.86, 1.5, 2.2], "La5": [2.74, 9.38, 6.19], "La6": [5.74, 4.24, -0.17], "La7": [7.12, 10.39, 5.1], "La8": [8.7, 5.98, 2.07], "La9": [1.7, 6.68, 9.61], "La10": [2.61, 10.1, 9.7], "La11": [7.59, 10.02, 1.3], "La13": [3.22, 3.27, 8.66], "La14": [9.45, 2.14, 6.82], "La16": [2.19, 2.97, 4.58], "La18": [11.42, 9.05, 12.12], "La19": [8.29, 9.6, 8.57], "O20": [2.47, 7.17, 5.46], "O21": [9.01, 11.25, 6.06], "O22": [1.09, 5.05, 5.63], "O23": [4.12, -0.33, 7.25], "O24": [2.35, 2.14, 6.75], "O25": [2.27, 4.69, 2.78], "O26": [11.56, 2.25, 9.86], "O27": [1.33, 8.59, 2.65], "O28": [5.42, 4.5, 8.28], "O29": [0.43, 8.97, 10.06], "O30": [10.45, 4.02, 8.15], "O31": [6.8, 2.83, 1.34], "O32": [5.03, 0.2, 9.49], "O33": [1.9, 1.19, 9.03], "O34": [5.92, 10.13, 2.91], "O35": [4.76, 6.36, 0.95], "O36": [1.49, 10.65, 4.48], "O37": [9.64, 0.61, 8.75], "O38": [3.22, 3.89, 12.72], "O39": [-0.23, 7.11, 8.32], "O40": [10.12, 7.98, 1.81], "O41": [7.44, 8.4, 6.48], "O42": [2.64, 8.25, 11.39], "O43": [4.48, 7.8, 3.07], "O44": [5.23, 2.05, 7.66], "O45": [6.64, 3.53, 6.0], "O46": [10.85, 10.3, 2.96], "O47": [11.47, 2.52, 3.3], "O48": [6.79, -0.06, 7.33], "O49": [1.28, 4.31, 9.39], "O51": [5.62, 0.14, 0.17], "O52": [9.85, 7.91, 9.73], "O53": [4.07, 6.25, 10.43], "O55": [9.26, 2.49, 10.53], "O56": [6.9, 7.6, 1.94], "O57": [10.91, 8.11, 4.42], "O58": [8.59, 9.33, 3.53], "O59": [5.93, 5.44, 3.1], "O60": [6.08, 6.22, 5.96], "O61": [8.95, 3.39, 2.79], "O62": [4.55, 2.85, 3.96], "O63": [11.66, 1.33, 6.6], "O64": [6.99, 1.4, 10.54], "O65": [3.07, 8.25, 8.39], "O66": [7.27, 4.14, 10.58], "O67": [4.71, 9.56, 5.04], "O68": [2.16, 2.13, 2.32], "O69": [10.11, 4.93, 0.36], "O70": [2.84, 5.65, 7.7], "O71": [7.69, 9.3, 11.22], "O72": [11.22, 5.05, 10.33], "O73": [7.6, 2.89, 8.4], "O74": [4.61, 2.61, 10.55], "O75": [8.48, 6.14, 7.3], "O76": [5.25, 8.49, 11.23], "O77": [10.75, 5.17, 3.27], "O78": [3.39, 10.24, 2.82], "O79": [0.15, 6.83, 12.83], "O80": [10.32, 11.28, 11.63], "O81": [7.16, 1.37, 3.38], "O82": [1.21, 10.62, 7.49], "O83": [10.4, 9.23, 7.57], "O85": [10.01, 3.69, 5.21], "O86": [1.11, 10.82, 1.62], "O87": [0.77, 3.79, 0.87], "O88": [3.67, 4.74, 5.48], "O89": [8.93, 1.1, 1.41], "Si91": [1.73, 10.14, 2.95], "Si92": [4.02, 7.48, 11.53], "Si94": [6.25, 3.35, 7.52], "Si95": [2.51, 5.69, 6.11], "Si97": [-0.59, 5.46, 12.42], "Si99": [10.27, 1.26, 10.06], "Si100": [11.57, 3.78, 9.27], "Si102": [7.99, 2.14, 2.23], "Si104": [7.75, 2.72, 10.06], "Si105": [2.28, 3.59, 1.59], "Si106": [5.56, 6.81, 2.34], "Si107": [11.05, 8.25, 8.67], "Si108": [5.37, 0.43, 7.85], "Si109": [5.38, 1.21, 10.76], "V110": [5.42, 4.39, 4.71]}}, {"charge": "−1", "unpaired_electrons": 3, "carriers": "on or beside the defect", "lowest_of_the_charges_tried_at_fermi_levels": "above 4.06 eV", "formation_energy_in_r2scan_ev": 8.79, "correction_included_in_hse06_ev": 0.29, "bonds_of_the_added_V": "O at 2.00, O at 2.14, O at 2.17, O at 2.28 Å", "atoms_with_most_spin": [{"atom": "V110", "spin": 2.8}], "unpaired_electrons_tried_in_either_method": [1, 3], "starts": {"HSE06": 1, "r²SCAN": 21}, "largest_force_ev_per_angstrom": 0.021, "relaxed_positions_of_atoms_that_moved_over_0.15_angstrom": {"La12": [11.71, 1.1, 1.3], "O36": [1.67, 9.29, 4.3], "O41": [7.49, 8.58, 6.27], "O43": [5.11, 7.66, 3.32], "O45": [7.05, 3.35, 6.54], "O56": [7.13, 7.85, 1.71], "O59": [6.55, 5.44, 2.34], "O60": [6.12, 6.39, 6.13], "O62": [4.18, 2.11, 4.04], "O71": [7.84, 9.35, 11.09], "O76": [5.3, 8.62, 11.13], "O81": [7.12, 1.96, 4.11], "O82": [1.23, 10.78, 7.1], "O84": [7.18, 6.65, 11.45], "O88": [3.77, 4.43, 5.56], "O89": [8.52, 0.96, 2.07], "Si93": [7.61, 6.96, 6.02], "Si102": [7.69, 2.24, 2.6], "Si106": [5.91, 6.9, 2.14], "V110": [5.59, 3.19, 4.95]}}]}